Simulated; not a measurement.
{"formula": "BaAu2BiSb", "space_group": "P4/nmm", "property": "band gap", "method": {"name": "HSE06, without phonons or spin–orbit coupling, but for the values that name the coupling", "program": "dft", "known_error": "In our tests HSE06 closed several narrow gaps, of up to 0.3 eV, and an optical one of 0.75 eV. A zero can also be false where the real crystal has a lower symmetry."}, "caution": "The crystal's structure or ground state is in some doubt; see the notes after the results.", "values": {"band_gap_eV": 0.0, "band_gap_with_spin_orbit_eV": 0.0}, "structure": {"origin_choice": 2, "cell": {"a": 4.908, "c": 11.358}, "sites": [["Ba", "2c", 0.25, 0.25, 0.2299], ["Au", "2a", 0.75, 0.25, 0], ["Au", "2c", 0.25, 0.25, 0.644], ["Bi", "2b", 0.75, 0.25, 0.5], ["Sb", "2c", 0.25, 0.25, 0.8785]], "relaxed_in": "r²SCAN+rVV10", "starting_structure": "a calculated one from the Open Quantum Materials Database"}, "ground_state": {"method": "r²SCAN+rVV10", "program": "dft", "energy_above_hull_meV_per_atom": 5, "band_gap_eV": 0.0, "band_gap_with_spin_orbit_eV": 0.0, "magnetic_order": "none"}, "notes_on_the_results": {"notes": ["When HSE06 is made self-consistent with spin–orbit coupling, there is still no gap.", "The remaining notes are on the crystal's structure and ground state.", "The crystal lies 5 meV per atom above another structure of this formula, one from OQMD in space group P2_1/m."]}, "run_times": {"this_property": ["HSE06 single point with band energies (10 atoms, 64 k-points, bands at 6 k-points): 29 s on 16 vCPUs (AMD EPYC).", "r²SCAN+SOC single point with band energies (10 atoms, 100 k-points, with a search for the band edges over many further k-points): 53 s on 16 vCPUs (Intel Xeon).", "HSE06+SOC single point with band energies (10 atoms, 64 k-points, bands at 3 k-points): 2.2 min on 32 vCPUs (AMD EPYC).", "r²SCAN single point, 2 runs (10 atoms): 6 s (32 k-points) and 19 s (294 k-points) on 4 vCPUs (AMD EPYC).", "r²SCAN single point with band energies (10 atoms, 192 k-points, bands at 104 k-points): 14 s on 16 vCPUs (AMD EPYC).", "Together these used 97 vCPU-minutes."]}}